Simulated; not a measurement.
{"property": "XPS core-level shifts at a defect", "host": "SiGe, ordered as zinc blende (the real alloy is random)", "formula": "SiGe", "space_group": "F-43m", "defect": "a vacancy of Si next to an interstitial H", "symbol": "v_Si–H_i(+1)", "charge": 1, "series": ["Core-level shifts of the host's atoms around an interstitial guest next to a vacancy of Si in SiGe, ordered as zinc blende (the real alloy is random)"], "method": "Every value is calculated by DFT, and not measured, in the plane-wave PAW program VASP 6.6.1. The cell has 216 sites, on a lattice from r²SCAN in our DFT code, with one mean-value k-point, a cutoff of 410 eV, a finer grid for the density than usual and the PAW files Ge_GW, H and Si_GW. The Ge that gets a hole has Ge_d_GW instead, whose d shell is in the valence, both with the hole and without, but not in the relaxation or the table of atoms. The start is the lowest state of this charge in an earlier search of many sites, shapes and spins, in r²SCAN and HSE06. Its relaxation is in the meta-GGA r²SCAN, as a closed shell. That state's bonds, charges and core levels are used to choose at most three atoms, within 5.5 Å of the defect. On that structure, r²SCAN, the screened hybrid HSE06 and the GGA PBEsol give each one's binding energy as the difference of two total energies (ΔSCF), without and with a whole core hole. Its electron leaves the cell, the valence electrons relax, and the atoms and the other core electrons are held. The hole has no spin, and there is no spin–orbit coupling. Such an energy holds a constant of the PAW file, so only its shift is given, from a reference in the same supercell. Our own code aligns each cell with the perfect one by its far atoms' core levels, and takes out the potential of a charged defect's images, as Kumagai and Oba's point charges (Phys. Rev. B 89, 195205) in the crystal's calculated static permittivity. Bader charges are from critic2, with the smooth valence density summed in the whole density's basins, so they can differ from all-electron ones. The warm-ups start from neutral atoms' density, which in a charged cell draws a harmless warning from VASP's mixer (BRMIX).", "definitions": "A positive shift is to a higher binding energy. It's that between two peaks of one sample, with one Fermi level, in the limit of few defects. A defect that moves the Fermi level also moves all the peaks together, which isn't counted. A charged defect's own potential is counted, with no screening by free carriers or by a nearby defect of the other sign. The initial-state part is from the Kohn–Sham core level in the ground state, and the screening part is the rest, which is negative where the electrons screen the hole better than at the reference. The final state is the one that an SCF with a closed shell reached, and there are no satellites, widths or intensities. Few atoms lie beside a dilute defect, so a shift doesn't show that its peak could be seen. A small v is a vacancy.", "lab_check": "This method missed its lab check, whose mark was a mean miss of 25%. On 36 shifts of a host's atom with one or two known bonds changed, r²SCAN's mean miss was 0.63 eV, or 56% of the measured shifts' mean size (59% in HSE06 and 52% in PBEsol). Of the 34 that were measured at 0.3 eV or more, it gave 33 the right sign and 1 almost no shift, but it gave the smaller shift of Si–H in silicon the wrong sign. All are lines of O, C, Si, Ge or As, so no metal's line was checked, and none was measured at a lone defect in a bulk crystal. They are of the same bond at a surface, at an interface or in a film, where its strain, screening and charge differ. Our shift was too large in 13 of the 14 where our defect was charged (mostly O–H), and too small in 15 of the 22 where it was neutral. On 6 shifts between two forms of a guest, mostly in heavily doped or implanted samples, r²SCAN's mean miss was 2.55 eV (89%), with every sign right. Most of that miss is from two shifts in SiO₂ between forms of opposite charge, which it made about 2.5 times too large.", "known_error": "In our tests in r²SCAN, a cell about twice as large moved 35 shifts at 16 charged defects by a mean 0.02 eV (1.5% of their mean size) and at most 0.08, and 12 shifts at 6 neutral ones by a mean 0.04 eV (6%) and at most 0.15, at a deep defect in silicon. A cutoff of 600 eV with harder PAW files for the light elements moved 20 shifts by a mean 0.01 eV (0.7%). Like atoms' core levels in the perfect cells differ by up to 0.04 eV, and mostly by under 0.01, so a shift of under 0.1 eV means little. Searching 61 defects again, with three times the random moves, found a lower state at 7 of their 183 stable charges (4%).", "notes": ["In r²SCAN 0.11 electrons lie in Bader basins with no nucleus, in the vacancy or in bonds, and no atom's charge counts them.", "H has no core level.", "With one k-point, atoms that should be alike beside a deep defect in silicon can differ in their places and shifts, and the most shifted of them is the one given. This host's narrow gap probably gives it the same error.", "In our tests on a few gas molecules, the frozen core of this PAW file for Si made Si 2p shifts about 10% larger than all-electron ΔSCF's in PySCF with bonds to F or Cl, and about 20% with bonds to O."], "lines": [{"line": "Ge 2p", "atom": "Ge2", "which": "the Ge whose bonds the defect changes most, or one of several such, which is on or near a site of its own, 1.5 Å from the nearest part of the defect", "neighbours_in_r²SCAN": "1 H at 1.54 Å and 3 Si at 2.39 Å", "Bader_charge_in_r²SCAN_e": -0.03, "against": "the line of Ge in the perfect crystal", "shift_eV": {"r²SCAN": 0.06, "HSE06": 0.07, "PBEsol": 0.03}, "agreement_between_methods": "The three methods agree that it's within 0.1 eV of zero. They span 0.04 eV.", "parts_in_r²SCAN_eV": {"initial_state": -0.02, "screening": 0.08}, "alignment_and_images_included_in_r²SCAN_eV": 0.1, "reference_sites_in_r²SCAN": [{"neighbours": "4 Si at 2.40 Å", "Bader_charge_e": -0.35}]}, {"line": "Ge 2p", "atom": "Ge4", "which": "of the Ge at and around the defect, the one with the largest initial-state shift, which is on or near a site of its own, 2.3 Å from the nearest part of the defect", "neighbours_in_r²SCAN": "3 Si at 2.38 to 2.42 Å", "Bader_charge_in_r²SCAN_e": -0.24, "against": "the line of Ge in the perfect crystal", "no_value": {"r²SCAN": "With the core hole, the far atoms feel about half of the usual charge or less, by a rough test of ours. So unless a filled defect level is only polarised, the valence band may have given the defect much of an electron, leaving a hole spread over the cell, whose energy this cell can't give."}}, {"line": "Si 2p", "atom": "Si10", "which": "of the Si at and around the defect, the one with the largest initial-state shift, which is on or near a site of its own, 3.8 Å from the nearest part of the defect", "neighbours_in_r²SCAN": "4 Ge at 2.40 to 2.44 Å", "Bader_charge_in_r²SCAN_e": 0.32, "against": "the line of Si in the perfect crystal", "shift_eV": {"r²SCAN": 0.18, "HSE06": 0.24, "PBEsol": 0.16}, "agreement_between_methods": "The three methods agree on the sign. They span 0.08 eV, or 41% of their mean size.", "parts_in_r²SCAN_eV": {"initial_state": 0.26, "screening": -0.08}, "alignment_and_images_included_in_r²SCAN_eV": 0.1, "reference_sites_in_r²SCAN": [{"neighbours": "4 Ge at 2.40 Å", "Bader_charge_e": 0.35}]}], "structure_in_r²SCAN": {"shape": "One H lies between the sites, with 1 Ge at 1.54 Å. A 4-fold site of Si is empty, 1.01 Å from the H.", "largest_force_eV_per_Å": 0.03, "triplet_above_the_closed_shell_at_this_structure_and_k_point_eV": 0.48, "primitive_cell_Å": ["2.7734 -2.7734 0.0000", "-2.7734 0.0000 -2.7734", "2.7734 2.7734 0.0000"], "supercell_matrix": [[3, 6, 3], [3, 0, 3], [3, 0, -3]], "nearest_image_Å": 16.6}, "run_times": ["r²SCAN relaxation in VASP, with core levels and a triplet's single point (216 atoms): 1,727 s on 16 vCPUs (AMD EPYC).", "r²SCAN relaxation of the perfect cell in VASP, with core levels (216 atoms): 697 s on 16 vCPUs (AMD EPYC).", "r²SCAN single point in VASP, and its Bader charges in critic2, 2 runs (216 atoms): 687 to 859 s each on 16 vCPUs (AMD EPYC).", "r²SCAN single points without a core hole and with each, in VASP, from a semilocal warm-up, 5 runs (216 atoms): 781 to 1,031 s each on 16 vCPUs (AMD EPYC, Intel Xeon).", "HSE06 single point without a core hole, in VASP, from a semilocal warm-up, 4 runs (216 atoms): 1,585 to 1,866 s each on 16 vCPUs (AMD EPYC, Intel Xeon).", "HSE06 single point with a core hole, in VASP, from a semilocal warm-up, 4 runs (216 atoms): 1,521 to 2,372 s each on 16 vCPUs (AMD EPYC).", "PBEsol single points without a core hole and with each, in VASP, from a semilocal warm-up, 4 runs (216 atoms): 280 to 526 s each on 16 vCPUs (AMD EPYC, Intel Xeon).", "PBEsol single point without a core hole, in VASP, from a semilocal warm-up (216 atoms): 227 s on 16 vCPUs (Intel Xeon)."]}